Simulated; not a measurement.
{"formula": "Ba3GaO", "space_group": "Pm-3m", "property": "optical response and colour of a metal", "method": {"name": "r²SCAN+rVV10", "program": "dft", "known_error": "In our tests on 21 metals, its reflectance near 633 nm missed the measured one by 4 percentage points in the median, but by 19 to 28 in copper, TiN and AuAl₂, and in an earlier test by 38 in VN."}, "notes": ["The spectrum is that of independent particles, without local fields or spin–orbit coupling. The free electrons' damping isn't calculated, but taken as 0.1 eV. The transitions between bands are smeared by 0.1 eV, and their lifetimes, which would smooth peaks and dips, are left out.", "A reflectance is a flat surface's at normal incidence, and the colour is that of its mirror reflection in daylight. They and ε are means over polarisations. The film is free-standing and has that mean ε, and the sunlight is AM1.5G. The sphere is far smaller than the wavelength, and a value for a range is a mean over photon energy. The dip is the lowest clear local minimum from 390 to 750 nm, and its place is only rough.", "These are the figures of the magnetic order that is given, and can change much with that order. The plasma energy and colour can be far off if the moments are false.", "The lowest plasmon is taken as the first energy at which ε₁ rises through zero with an ε₂ under 2, or under 5 if that zero is sharp. The strongest peak of energy loss can lie far higher."], "caution": "The crystal's structure or ground state is in some doubt; see the notes after the results.", "values": {"unscreened_plasma_energy_of_free_electrons_eV": 2.91, "lowest_plasmon_eV": 6.24, "interband_onset_eV": null, "reflectance_percent": {"450 nm": 38, "550 nm": 38, "633 nm": 39, "650 nm": 39}, "permittivity_at_633_nm": {"ε1": 1.3, "ε2": 9.4}, "dip_in_reflectance": {"wavelength_nm": 420, "reflectance_percent": 29}, "interband_ε2": {"0.5 eV": 23, "0.75 eV": 10, "1 eV": 10, "1.25 eV": 9.9, "1.5 eV": 9.9, "2 eV": 9.4, "3 eV": 5.9, "5 eV": 3.3}, "colour_CIELAB": {"L*": 68, "a*": 1, "b*": 3, "C*": 3}, "sunlight_absorbed_by_an_opaque_piece_percent": 57, "daylight_through_a_10_nm_film_percent": 46, "absorption_of_a_small_sphere_in_water_um2_per_um3": {"400 to 700 nm": 27, "700 to 1350 nm": 12}, "mean_interband_ε2_from_800_to_2500_nm": 11}, "structure": {"cell": {"a": 5.4}, "sites": [["Ba", "3c", 0, 0.5, 0.5], ["Ga", "1a", 0, 0, 0], ["O", "1b", 0.5, 0.5, 0.5]], "relaxed_in": "r²SCAN+rVV10", "starting_structure": "a calculated one from the Alexandria database"}, "ground_state": {"method": "r²SCAN+rVV10", "program": "dft", "energy_above_hull_meV_per_atom": 22, "magnetic_order": "ferromagnetic"}, "notes_on_the_results": {"notes": ["The mean ε₁ first rises through zero at 1.19 eV, but with an ε₂ of 10 that is too damped to count as a plasmon. The lowest zero that is sharp, or has little loss, is the plasmon at 6.24 eV.", "Up to 8 eV, the mean ε₂ of the transitions between bands has a local peak of 6.2 at 4.3 eV. It is already over 1 at 0.3 eV, the lowest energy that is looked at, so no onset is given. A clear window, in which it stays under 1 just above the plasmon, is looked for only where the plasmon lies under 5 eV.", "Between 0.5 and 5 eV, a small sphere of it in water absorbs with its most prominent peak at 4.73 eV, where its cross-section for each volume is 115 μm² per μm³ and ε is −1.7 + 3.5i. The sphere's plasmon needs ε₁ near −3.5 and a small ε₂.", "The remaining notes are on the crystal's structure and ground state.", "The crystal lies 22 meV per atom above another structure of this formula, one built by analogy with a form of Ba₃GaH, in space group Pnma.", "DFT often gives a metal weak moments that the real one lacks, so this one's may not be real."]}, "run_times": {"this_property": ["r²SCAN+rVV10 single point with independent-particle optics (5 atoms, 9×9×9 k-mesh, 58 empty bands, spin-polarised): 8.4 min on 4 vCPUs (AMD EPYC)."]}}